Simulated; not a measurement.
{"formula": "AuGaI2Br2", "space_group": "P1", "property": "effective masses", "method": {"name": "r²SCAN+rVV10 without spin–orbit coupling or phonons, as the bare bands' conductivity masses, averaged over each edge's carriers at 300 K", "program": "The DFT code and BoltzTraP2 26.3.1", "known_error": "In our tests against HSE06 with spin–orbit coupling, r²SCAN's mean masses were 8% off for the electrons of 12 semiconductors and 13% off for the holes of nine, which were mostly too light."}, "notes": ["A carrier's mass is the harmonic mean over directions.", "The distance to the next band is the least at one k-point, among the states within 0.1 eV of the edge.", "Spin–orbit coupling on its heavy atoms can change the masses markedly.", "Coordinates of k are in the reciprocal axes of the conventional cell.", "The remaining notes are on the crystal's structure and ground state.", "In our tests on compounds of Rh, Ir, Pd, Pt or Au with oxygen or a halogen, the gap in r²SCAN+rVV10 was typically 30 to 50% narrower than HSE06's, which may itself be too wide."], "caution": "The crystal's structure or ground state is in some doubt; see the notes after the results.", "values": {"electron_mass_mₑ": 0.7, "electron_masses_by_direction_mₑ": {"at 3° from the normal to the ac plane": 0.51, "at 3° from a": 0.69, "at 21° from [10−1]": 1.1}, "electron_mass_within_layers_mₑ": 0.69, "electron_density_of_states_mass_mₑ": 0.7, "effective_density_of_conduction_states_at_300_K_per_cm3": 1.5e+19, "conduction_bottom_at": "Γ", "distance_to_the_next_conduction_band_eV": 0.87, "hole_mass_mₑ": 1.6, "hole_masses_by_direction_mₑ": {"at 11° from [10−1]": 1.2, "at 8° from [110]": 1.9, "at 19° from [01−1]": 2.1}, "hole_mass_within_layers_mₑ": 1.5, "hole_density_of_states_mass_mₑ": 1.6, "effective_density_of_valence_states_at_300_K_per_cm3": 5.1e+19, "valence_top_at": "zone-boundary point k = (0.5, −0.5, 0)", "distance_to_the_next_valence_band_eV": 0.23}, "structure": {"cell": {"a": 5.941, "b": 5.818, "c": 7.292, "alpha": 71.2, "beta": 64.74, "gamma": 91.39}, "sites": [["Au", "1a", 0, 0, 0], ["Ga", "1a", 0.4111, 0.7612, 0.5212], ["I", "1a", 0.7662, 0.5672, 0.298], ["I", "1a", 0.9946, 0.4283, 0.753], ["Br", "1a", 0.3013, 0.0677, 0.2964], ["Br", "1a", 0.5229, 0.8879, 0.7484]], "relaxed_in": "r²SCAN+rVV10", "starting_structure": "a calculated one from the Open Quantum Materials Database"}, "ground_state": {"method": "r²SCAN+rVV10", "program": "dft", "energy_above_hull_meV_per_atom": 63, "magnetic_order": "none"}, "notes_on_the_results": {"notes": ["The remaining notes are on the crystal's structure and ground state.", "The crystal's relaxation moved far from the starting structure."]}, "run_times": {"this_property": ["r²SCAN+rVV10 single point with band energies, 5 runs (6 atoms, 48 k-points): from 15 s (bands at 295 k-points) to 22 s (bands at 148 k-points) on 16 vCPUs (Intel Xeon), summing to 89 s.", "BoltzTraP2, band interpolation and Boltzmann transport (6 atoms, 3 bands, 668 irreducible k-points): 13 s on 4 vCPUs (Intel Xeon).", "Together these used 25 vCPU-minutes."]}}